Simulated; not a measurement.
{"formula": "BiSbTe3", "space_group": "P2_1/m", "property": "band gap", "method": {"name": "HSE06, without phonons or spin–orbit coupling, but for the values that name the coupling", "program": "dft", "known_error": "In our tests on 56 compounds of Tl, Pb or Bi, HSE06 without spin–orbit coupling missed the measured gap by 0.5 eV on average, and was usually too wide."}, "notes": ["HSE06's band edges were sought on its k-mesh, at points where the ground state's bands lie at or near their edges, and where its own levels pointed to a narrower gap. So a place that symmetry doesn't fix is usually taken from those bands, and is only rough.", "The change that spin–orbit coupling makes to the gap is from HSE06 made self-consistent with it.", "The gap with the coupling is the one to compare with measurement.", "In our tests on 16 gaps under 4 eV, HSE06 with the coupling was 0.2 eV narrower than measured on average, and it can be 1 eV narrower in an ionic crystal.", "Coordinates of k are in the reciprocal axes of the conventional cell.", "The remaining notes are on the crystal's structure and ground state.", "The ground state's two gaps alone don't show whether spin–orbit coupling has inverted the bands."], "caution": "Some of these results are doubtful; see the notes after them.", "values": {"band_gap_eV": 0.8, "gap_type": "indirect", "valence_top_at": "near k = (0.14, 0, −0.04)", "conduction_bottom_at": "zone-boundary point k = (0.5, 0, −0.5)", "least_direct_gap_eV": 0.92, "least_direct_gap_at": "Γ", "band_gap_with_spin_orbit_eV": 0.31, "least_direct_gap_with_spin_orbit_eV": 0.49}, "structure": {"cell": {"a": 7.435, "b": 4.305, "c": 11.295, "beta": 100.95}, "sites": [["Bi", "2e", 0.1388, 0.25, 0.1425], ["Sb", "2e", 0.2649, 0.25, 0.5002], ["Te", "2e", 0.5365, 0.25, 0.3373], ["Te", "2e", 0.7418, 0.25, 0.0193], ["Te", "2e", 0.9635, 0.25, 0.6655]], "relaxed_in": "r²SCAN+rVV10", "starting_structure": "a calculated one from the Alexandria database"}, "ground_state": {"method": "r²SCAN+rVV10", "program": "dft", "energy_above_hull_meV_per_atom": 40, "band_gap_eV": 0.64, "band_gap_with_spin_orbit_eV": 0.22, "magnetic_order": "none"}, "notes_on_the_results": {"notes": ["In so narrow a gap the coupling may have inverted the bands, which this calculation doesn't check.", "The remaining notes are on the crystal's structure and ground state.", "Another structure of this formula, one from the Materials Project in space group R3m, lies 34 meV per atom below the crystal."]}, "run_times": {"this_property": ["HSE06 single point with band energies, 3 runs (10 atoms, bands at 11 k-points): from 34 s (12 k-points) to 56 s (50 k-points) on 16 vCPUs (AMD EPYC), summing to 2.1 min.", "HSE06+SOC single point with band energies, 2 runs (10 atoms, 30 k-points): 5.2 min (bands at 3 k-points) and 6.2 min (bands at 7 k-points) on 16 vCPUs (AMD EPYC).", "Together these used 3.6 vCPU-hours."]}}